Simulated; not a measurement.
{"formula": "Bi2NiRuO6", "space_group": "P2_1/c", "property": "altermagnetism and spin splitting", "method": {"name": "r²SCAN+U (U = 2.4 eV on Ni)", "program": "dft", "known_error": "Its classing of a given order agreed with a second analysis for all 137 antiferromagnets in our tests, so it is as sure as the calculated order and structure."}, "notes": ["These values belong to the calculated collinear order, which may well not be the real one, and another order would have others.", "The values leave out spin–orbit coupling.", "The remaining notes are on the crystal's structure and ground state.", "The magnetic orders were compared without spin–orbit coupling, which is strong on Ru, and can change which is lowest.", "r²SCAN+U can choose the wrong magnetic order, or give one to a crystal that really has none."], "caution": "The crystal's structure or ground state is in some doubt; see the notes after the results.", "values": {"is_altermagnet": false, "largest_spin_moment_within_a_sphere_μB": 1.68, "best_other_order_less_best_altermagnet_meV_per_magnetic_atom": -1.0}, "structure": {"cell": {"a": 5.454, "b": 5.725, "c": 9.469, "beta": 123.71}, "sites": [["Bi", "4e", 0.2327, 0.0653, 0.7313], ["Ni", "2a", 0, 0, 0], ["Ru", "2d", 0.5, 0, 0.5], ["O", "4e", 0.1529, 0.0342, 0.2532], ["O", "4e", 0.1988, 0.6797, 0.0233], ["O", "4e", 0.3634, 0.22, 0.0538]], "relaxed_in": "r²SCAN+U (U = 2.4 eV on Ni)", "starting_structure": "a calculated one from the Alexandria database"}, "ground_state": {"method": "r²SCAN+U", "program": "dft", "energy_above_hull_meV_per_atom": 37, "magnetic_order": "antiferromagnetic"}, "notes_on_the_results": {"notes": ["In the calculated order, spins are opposed in 5/6 of the Ni–Ru pairs at 3.95 Å and in none of the Ni–Ni pairs at 5.45 Å. The real crystal's pattern can be another.", "It isn't an altermagnet, since a translation takes one spin's atoms to the other's, which makes the two spins' bands the same at every k-point. Of the orders that were searched, the best altermagnet lies within 1 meV per Ni or Ru atom of it, which is too close to rank.", "The remaining notes are on the crystal's structure and ground state.", "The ground state's band edges weren't searched for again with spin–orbit coupling, so its gap with that may be too wide.", "The crystal has moments on Ru, which has no U, and in our tests on such compounds the gap in r²SCAN+U was typically a third of HSE06's."]}}